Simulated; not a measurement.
{"formula": "Sc6AlTe2", "space_group": "P-62m", "property": "magnetic moments under pressure", "method": {"name": "r²SCAN, from cells of slightly less and more volume with the shape and atoms relaxed, at 0 K", "program": "dft", "known_error": "In our tests of r²SCAN on three strongly magnetic metals, the net moment's fall with pressure was within 12% of the measured one in two of them, but three times too small in YFe₂, and in 29 crystals whose d ln m/d ln V was 1 or more, another meta-GGA found no magnetic order in half, and typically differed by a factor of two in the rest."}, "notes": ["The values leave out spin–orbit coupling."], "caution": "The crystal's structure or ground state is in some doubt; see the notes after the results.", "values": {"log_moment_slope_with_log_volume": -2.42, "hydrostatic_bulk_modulus_GPa": 70.5}, "structure": {"cell": {"a": 7.681, "c": 4.033}, "sites": [["Sc", "3f", 0.3946, 0, 0], ["Sc", "3g", 0.7551, 0, 0.5], ["Al", "1a", 0, 0, 0], ["Te", "2d", "1/3", "2/3", 0.5]], "relaxed_in": "r²SCAN", "starting_structure": "a calculated one from the Alexandria database"}, "ground_state": {"method": "r²SCAN", "program": "dft", "energy_above_hull_meV_per_atom": 20, "magnetic_order": "ferromagnetic", "kind_of_order_is_decided_in_this_method": false}, "notes_on_the_results": {"notes": ["With 2% less and more volume (steps of 0.02 in ln V), and the shape and atoms relaxed, in the same magnetic order, the pressure changes by +1.47 and −1.35 GPa, which is a bulk modulus of 70.5 GPa. Each 1% of volume changes a by 0.26% and c by 0.47%.", "The integral of the spin density's size, which is 0.18 μB per atom, changes by +3.82% when squeezed and by −5.85% when stretched, so d ln m/d ln V is −2.42. The net moment changes by +0.064 and −0.097 μB per formula unit.", "The remaining notes are on the crystal's structure and ground state.", "The magnetic order is undecided, since the lowest states are too close to rank with confidence. DFT often gives a metal weak moments that the real one lacks, so this one's may not be real."]}, "run_times": {"this_property": ["r²SCAN relaxation in a fixed cell, 5 runs (9 atoms, 588 k-points, spin-polarised): from 38 s to 53 s (both of those: 3 steps) on 16 vCPUs (Intel Xeon), summing to 3.8 min."]}}